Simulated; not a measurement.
{"formula": "Cu2MgSi4O12", "space_group": "P-1", "property": "spin–orbit splittings at the band edges", "method": {"name": "r²SCAN with spin–orbit coupling", "program": "dft", "known_error": "In our tests on 11 semiconductors with no atom heavier than tellurium, r²SCAN's split-off energies were typically 5% under the measured ones (in Carrier and Wei, arXiv:cond-mat/0403409), while its gaps are usually too narrow, and its spin splittings have had only one test against measurement (Sakano et al., arXiv:1205.3005)."}, "notes": ["The bands, and so the gap, were made self-consistent with spin–orbit coupling, with no atom moved.", "The crystal has an inversion, which with time reversal keeps every level twofold, so no band's spins are split.", "Coordinates of k are in the reciprocal axes of the conventional cell.", "The remaining notes are on the crystal's structure and ground state.", "In our tests on oxides and fluorides of Cu or Ag that is beyond divalent, the gap in r²SCAN was typically 45 to 65% narrower than HSE06's, which may itself be too wide."], "structure": {"cell": {"a": 5.253, "b": 5.651, "c": 7.138, "alpha": 83.54, "beta": 81.29, "gamma": 84.2}, "sites": [["Cu", "2i", 0.4899, 0.1773, 0.8139], ["Mg", "1a", 0, 0, 0], ["Si", "2i", 0.2277, 0.4121, 0.1978], ["Si", "2i", 0.2939, 0.7911, 0.6174], ["O", "2i", 0.0576, 0.6212, 0.6873], ["O", "2i", 0.2366, 0.0127, 0.7515], ["O", "2i", 0.2513, 0.686, 0.0989], ["O", "2i", 0.2675, 0.2188, 0.0387], ["O", "2i", 0.2987, 0.8943, 0.3977], ["O", "2i", 0.4453, 0.3728, 0.3394]], "relaxed_in": "r²SCAN", "starting_structure": "a calculated one from the Materials Project"}, "values": {"r²SCAN_gap_without_the_coupling_eV": 1.27, "r²SCAN_gap_with_the_coupling_eV": 1.27, "valence_top_at": "near k = (0.08, −0.25, 0.08)", "conduction_bottom_at": "zone-boundary point k = (0.5, 0.5, 0.5)", "valence_spin_splitting_meV": 0, "valence_spin_splitting_coefficient_α_eV_Å": 0, "conduction_spin_splitting_meV": 0, "conduction_spin_splitting_coefficient_α_eV_Å": 0}, "ground_state": {"method": "r²SCAN", "program": "dft", "energy_above_hull_meV_per_atom": 65, "magnetic_order": "none"}, "notes_on_the_results": {"notes": ["Without the coupling, neither edge is a threefold level that lies clear of the other bands, so no split-off energy is given."]}, "run_times": {"this_property": ["r²SCAN+SOC single point with band energies (19 atoms, 48 k-points, with a search for the band edges over many further k-points): 17 s on 16 vCPUs (AMD EPYC)."]}}